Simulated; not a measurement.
{"formula": "K3ScPu2S6", "space_group": "C2/m", "property": "orbital make-up of the electronic states", "method": {"name": "r²SCAN+rVV10, with Löwdin's projections of the states", "program": "our DFT code", "known_error": "In our tests on 61 crystals, our DFT code and VASP agreed within 0.05 eV on a centre and 1 point on a share nine times in ten, but another choice of orbitals often changes a share by 10 to 60% of itself, and typically moves a centre by 0.1 eV, or by 0.3 for an early metal's d and 0.7 for a metal's p."}, "notes": ["Our DFT code projects the states on free atoms' orbitals, made orthogonal by Löwdin's method, and our own script averages over energy, so counts and shares are approximate.", "A shell's centre is the mean energy of the middle 80% of its filled states, over all its element's atoms, and its marks are the means around their 10% and 90% points. Its count includes its share of the bonds, so a formally empty shell has one too.", "Energies are from the valence-band top, and states are counted down to −12 eV, or −17 for K 3p, Sc 3d, Pu 6d and S 3p. A shell may have gaps between its marks, so its centre is a mean and needn't be a level. Weight in a distant band can pull a mark far out, and the centre too.", "In reality the 5f states of Pu are much changed by spin–orbit coupling and by correlation, which are left out, so their figures are only a rough guide.", "The shares of the highest filled and the lowest empty state are means over any states that are degenerate with them. Those within 0.3 eV can differ, since a flatter band nearby can outweigh that state.", "The rest of the states lies in shells that aren't named, such as most elements' outer s, or in no orbital, as between the atoms. Most metals' empty p shells aren't projected on, so their neighbours' counts and shares take in part of that weight.", "The d shells of Sc and Pu are wide enough to take in part of the neighbours' states, so their weight in the filled states can be too high.", "The remaining notes are on the crystal's structure and ground state.", "A partly filled 5f shell has several states in r²SCAN, and a calculation can end in one that is up to 0.1 eV per atom above the lowest, with another gap and another ranking of the magnetic orders.", "r²SCAN puts the filled 5f levels of plutonium too high and the empty ones too low, so the real gap may be much wider than r²SCAN's.", "With spin–orbit coupling a gap in r²SCAN+rVV10 is usually too narrow, so it needn't be nearer the real one than the gap without.", "r²SCAN+rVV10 can choose the wrong magnetic order, or give one to a crystal that really has none."], "caution": "The crystal's structure or ground state is in some doubt; see the notes after the results.", "structure": {"cell": {"a": 6.986, "b": 12.099, "c": 7.591, "beta": 107.86}, "sites": [["K", "2a", 0, 0, 0], ["K", "4g", 0, 0.3311, 0], ["Sc", "2d", 0, 0.5, 0.5], ["Pu", "4h", 0, 0.1664, 0.5], ["S", "4i", 0.2514, 0, 0.7018], ["S", "8j", 0.2255, 0.3418, 0.7015]], "relaxed_in": "r²SCAN+rVV10", "starting_structure": "a calculated one from the Alexandria database"}, "values": {"filled_shells": {"K 3p": {"electrons_per_atom": 6.0, "centre_eV": -14.17, "lower_mark_eV": -14.4, "upper_mark_eV": -13.8}, "Sc 3d": {"electrons_per_atom": 1.5, "centre_eV": null, "lower_mark_eV": null, "upper_mark_eV": -2.1}, "Pu 6d": {"electrons_per_atom": 2.0, "centre_eV": null, "lower_mark_eV": null, "upper_mark_eV": -2.4}, "Pu 5f": {"electrons_per_atom": 5.3, "centre_eV": -0.6, "lower_mark_eV": -2.1, "upper_mark_eV": 0.0}, "S 3p": {"electrons_per_atom": 4.8, "centre_eV": -2.85, "lower_mark_eV": -4.0, "upper_mark_eV": -1.9}}, "shares_within_0.3_eV_of_the_valence_band_top_percent": {"Pu 5f": 93, "S 3p": 5, "Pu 6d": 1, "Sc 3d": 1, "the rest": 1}, "shares_within_0.3_eV_of_the_conduction_band_bottom_percent": {"Pu 5f": 85, "S 3p": 6, "Sc 3d": 4, "Pu 6d": 3, "the rest": 3}, "shares_of_the_highest_filled_state_percent": {"Pu 5f": 96, "S 3p": 3}, "shares_of_the_lowest_empty_state_percent": {"Pu 5f": 88, "Sc 3d": 4, "S 3p": 3, "Pu 6d": 2, "the rest": 3}}, "ground_state": {"method": "r²SCAN+rVV10", "program": "our DFT code", "energy_above_hull_meV_per_atom": 11, "magnetic_order": "antiferromagnetic"}, "notes_on_the_results": {"notes": ["Part of Sc 3d lies far down, among the s bands, which pull its lower mark down to −8.7 eV, and can pull its centre too, which comes out at −3.22 eV, so neither is given as a value.", "Part of Pu 6d lies far down, among the s bands, which pull its lower mark down to −12.6 eV, and can pull its centre too, which comes out at −5.14 eV, so neither is given as a value.", "The highest energy at which K 3p holds most of the states is −14.03 eV, and the next band begins 0.70 eV above that.", "The remaining notes are on the crystal's structure and ground state.", "The ground state's moments on plutonium are the spins alone, without the orbital moments that spin–orbit coupling brings. The real moments on plutonium, and their order, may be quite different, or they may vanish.", "In its magnetic order, a distortion shifts atoms by up to 0.02 Å, which is averaged out in the structure that is given.", "The ground state's band edges weren't searched for again with spin–orbit coupling, so its gap with that may be too wide."]}, "run_times": {"this_property": ["Our DFT code, r²SCAN+rVV10 single point with density of states (48 atoms, 48 k-points, 144-point k-mesh for the density of states, spin-polarised): 15 min on 32 vCPUs (Intel Xeon)."]}}